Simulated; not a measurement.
{"series": "A free film of cubic (Fm-3m) HfO2 with (111) faces, at its crystal's own lattice, bare", "what_changes": "the thickness", "about": "These values are gathered from the members' own records, and the series may have further members that aren't given here. A pair of members is compared in the methods that have both. The methods disagree on it if two put it in opposite orders, each by more than any stated margin, and it's otherwise too close to tell if one is within that margin. Signs are counted likewise. A percentage is null where the mean size is within the margin. Agreement between methods doesn't show that they're right.", "quantities": [{"quantity": "the mean surface energy of its two faces, in J/m²", "methods_and_checks": ["Single points, in VASP unless another code is named, on r²SCAN+rVV10 structures that the learned potential PET-MAD searched, at 0 K with static nuclei. One-shot HSE06 is HSE06's energy and levels on r²SCAN+rVV10's orbitals, without self-consistency. r²SCAN+rVV10's bare surface energies, as means over Wulff shapes, against 17 measured on oxides, nearly all by calorimetry on powders: 28% off on average (our mark is 25%), and 7 are too large in size; the changes between them are 79% off (mark 50%), and 37 of 49 go the right way. This missed our marks. The measurements disagree too: monoclinic ZrO2 has 3.45 J/m² by its heat of solution (Radha et al., 2009), and 1.93 by that of adsorbing water (Drazin and Castro, 2015). r²SCAN+rVV10's shifts of the outer atoms, against 18 from diffraction on TiO2, Al2O3, MgO and ZnO: 64% off on average (our mark is 40%), and 12 are too large in size; 16 of 18 have the right sign. This missed our marks. A search with twice the effort, from another seed, found a lower form, by over 0.02 J/m², in 0 of 40 bare films that keep their phase. The largest gain was 0.00 J/m², or 0% of their mean surface energy. The records give the forms so found, but a film with no such start may have missed as much."], "members": [{"member": "2 layers", "r²SCAN+rVV10": 1.299, "r²SCAN": 1.057, "PBEsol": 1.01, "LDA": 1.26, "one-shot HSE06": 0.951, "HSE06": 0.948}, {"member": "3 layers", "note": "It keeps its phase only while its symmetry is held.", "r²SCAN+rVV10": 1.345, "r²SCAN": 1.094, "PBEsol": 1.05, "LDA": 1.306, "one-shot HSE06": 0.989, "HSE06": 0.987}, {"member": "4 layers", "note": "It keeps its phase only while its symmetry is held.", "r²SCAN+rVV10": 1.341, "r²SCAN": 1.086, "PBEsol": 1.042, "LDA": 1.299, "one-shot HSE06": 0.981, "HSE06": 0.979}, {"member": "5 layers", "note": "It keeps its phase only while its symmetry is held.", "r²SCAN+rVV10": 1.345, "r²SCAN": 1.089, "PBEsol": 1.042, "LDA": 1.3, "one-shot HSE06": 0.981}, {"member": "8 layers", "note": "It keeps its phase only while its symmetry is held.", "r²SCAN+rVV10": 1.342, "r²SCAN": 1.083, "PBEsol": 1.04, "LDA": 1.303, "one-shot HSE06": 0.977}], "agreement": {"margin": 0.02, "all methods": {"on_each_member's_sign": {"agree": 5, "disagree": 0}, "on_each_pair's_order": {"agree": 4, "disagree": 0, "too_close_to_tell": 6}}, "r²SCAN against r²SCAN+rVV10": {"on_each_member's_sign": {"agree": 5, "disagree": 0}, "on_each_pair's_order": {"agree": 4, "disagree": 0, "too_close_to_tell": 6}, "mean_difference": -0.253, "mean_absolute_difference_as_percent_of_the_mean_size": 18.9, "mean_absolute_difference_in_changes_between_members_as_percent_of_their_mean_size": null}, "PBEsol against r²SCAN+rVV10": {"on_each_member's_sign": {"agree": 5, "disagree": 0}, "on_each_pair's_order": {"agree": 4, "disagree": 0, "too_close_to_tell": 6}, "mean_difference": -0.298, "mean_absolute_difference_as_percent_of_the_mean_size": 22.3, "mean_absolute_difference_in_changes_between_members_as_percent_of_their_mean_size": null}, "LDA against r²SCAN+rVV10": {"on_each_member's_sign": {"agree": 5, "disagree": 0}, "on_each_pair's_order": {"agree": 4, "disagree": 0, "too_close_to_tell": 6}, "mean_difference": -0.0408, "mean_absolute_difference_as_percent_of_the_mean_size": 3.1, "mean_absolute_difference_in_changes_between_members_as_percent_of_their_mean_size": null}, "one-shot HSE06 against r²SCAN+rVV10": {"on_each_member's_sign": {"agree": 5, "disagree": 0}, "on_each_pair's_order": {"agree": 4, "disagree": 0, "too_close_to_tell": 6}, "mean_difference": -0.359, "mean_absolute_difference_as_percent_of_the_mean_size": 26.9, "mean_absolute_difference_in_changes_between_members_as_percent_of_their_mean_size": null}, "HSE06 against r²SCAN+rVV10": {"on_each_member's_sign": {"agree": 3, "disagree": 0}, "on_each_pair's_order": {"agree": 2, "disagree": 0, "too_close_to_tell": 1}, "mean_difference": -0.357, "mean_absolute_difference_as_percent_of_the_mean_size": 26.9, "mean_absolute_difference_in_changes_between_members_as_percent_of_their_mean_size": 23.9}}}, {"quantity": "the film's energy over the compound's usual crystal, in meV per cation", "methods_and_checks": ["Single points, in VASP unless another code is named, on r²SCAN+rVV10 structures that the learned potential PET-MAD searched, at 0 K with static nuclei. One-shot HSE06 is HSE06's energy and levels on r²SCAN+rVV10's orbitals, without self-consistency. r²SCAN+rVV10's bare surface energies, as means over Wulff shapes, against 17 measured on oxides, nearly all by calorimetry on powders: 28% off on average (our mark is 25%), and 7 are too large in size; the changes between them are 79% off (mark 50%), and 37 of 49 go the right way. This missed our marks. The measurements disagree too: monoclinic ZrO2 has 3.45 J/m² by its heat of solution (Radha et al., 2009), and 1.93 by that of adsorbing water (Drazin and Castro, 2015). r²SCAN+rVV10's shifts of the outer atoms, against 18 from diffraction on TiO2, Al2O3, MgO and ZnO: 64% off on average (our mark is 40%), and 12 are too large in size; 16 of 18 have the right sign. This missed our marks. A search with twice the effort, from another seed, found a lower form, by over 0.02 J/m², in 0 of 40 bare films that keep their phase. The largest gain was 0.00 J/m², or 0% of their mean surface energy. The records give the forms so found, but a film with no such start may have missed as much."], "members": [{"member": "2 layers", "r²SCAN+rVV10": 1094.6, "r²SCAN": 958.9, "PBEsol": 897.0, "LDA": 1030.7, "one-shot HSE06": 890.7, "HSE06": 888.2}, {"member": "3 layers", "note": "It keeps its phase only while its symmetry is held.", "r²SCAN+rVV10": 818.8, "r²SCAN": 734.1, "PBEsol": 683.8, "LDA": 763.6, "one-shot HSE06": 690.6, "HSE06": 688.9}, {"member": "4 layers", "note": "It keeps its phase only while its symmetry is held.", "r²SCAN+rVV10": 663.5, "r²SCAN": 606.1, "PBEsol": 561.0, "LDA": 611.9, "one-shot HSE06": 574.9, "HSE06": 573.3}, {"member": "5 layers", "note": "It keeps its phase only while its symmetry is held.", "r²SCAN+rVV10": 572.4, "r²SCAN": 532.2, "PBEsol": 489.6, "LDA": 522.9, "one-shot HSE06": 507.4}, {"member": "8 layers", "note": "It keeps its phase only while its symmetry is held.", "r²SCAN+rVV10": 433.5, "r²SCAN": 419.1, "PBEsol": 382.0, "LDA": 389.6, "one-shot HSE06": 405.7}], "agreement": {"margin": 3.0, "all methods": {"on_each_member's_sign": {"agree": 5, "disagree": 0}, "on_each_pair's_order": {"agree": 10, "disagree": 0}}, "r²SCAN against r²SCAN+rVV10": {"on_each_member's_sign": {"agree": 5, "disagree": 0}, "on_each_pair's_order": {"agree": 10, "disagree": 0}, "mean_difference": -66.5, "mean_absolute_difference_as_percent_of_the_mean_size": 9.3, "mean_absolute_difference_in_changes_between_members_as_percent_of_their_mean_size": 18.3}, "PBEsol against r²SCAN+rVV10": {"on_each_member's_sign": {"agree": 5, "disagree": 0}, "on_each_pair's_order": {"agree": 10, "disagree": 0}, "mean_difference": -114.0, "mean_absolute_difference_as_percent_of_the_mean_size": 15.9, "mean_absolute_difference_in_changes_between_members_as_percent_of_their_mean_size": 22.0}, "LDA against r²SCAN+rVV10": {"on_each_member's_sign": {"agree": 5, "disagree": 0}, "on_each_pair's_order": {"agree": 10, "disagree": 0}, "mean_difference": -52.8, "mean_absolute_difference_as_percent_of_the_mean_size": 7.4, "mean_absolute_difference_in_changes_between_members_as_percent_of_their_mean_size": 2.9}, "one-shot HSE06 against r²SCAN+rVV10": {"on_each_member's_sign": {"agree": 5, "disagree": 0}, "on_each_pair's_order": {"agree": 10, "disagree": 0}, "mean_difference": -103.0, "mean_absolute_difference_as_percent_of_the_mean_size": 14.3, "mean_absolute_difference_in_changes_between_members_as_percent_of_their_mean_size": 26.5}, "HSE06 against r²SCAN+rVV10": {"on_each_member's_sign": {"agree": 3, "disagree": 0}, "on_each_pair's_order": {"agree": 3, "disagree": 0}, "mean_difference": -142.0, "mean_absolute_difference_as_percent_of_the_mean_size": 16.6, "mean_absolute_difference_in_changes_between_members_as_percent_of_their_mean_size": 27.0}}}, {"quantity": "the film's gap, in eV", "methods_and_checks": ["Single points, in VASP unless another code is named, on r²SCAN+rVV10 structures that the learned potential PET-MAD searched, at 0 K with static nuclei. One-shot HSE06 is HSE06's energy and levels on r²SCAN+rVV10's orbitals, without self-consistency. The crystals' ionisation energies in HSE06, one-shot or self-consistent, against 9 from photoemission on oxides and GaN: 7% off on average (our mark is 10%), and 3 are too large in size; the changes between them are 71% off (mark 50%), and 24 of 27 go the right way. This missed our marks. A search with twice the effort, from another seed, found a lower form, by over 0.02 J/m², in 0 of 40 bare films that keep their phase. The largest gain was 0.00 J/m², or 0% of their mean surface energy. The records give the forms so found, but a film with no such start may have missed as much. One-shot gaps are wider than self-consistent ones by 10% in TiO2, 32% in CeO2, and within 5% of them in our other compounds that had both."], "members": [{"member": "2 layers", "r²SCAN+rVV10": 5.05, "one-shot HSE06": 6.31, "HSE06": 6.2}, {"member": "3 layers", "note": "It keeps its phase only while its symmetry is held.", "r²SCAN+rVV10": 4.7, "one-shot HSE06": 5.89, "HSE06": 5.78}, {"member": "4 layers", "note": "It keeps its phase only while its symmetry is held.", "r²SCAN+rVV10": 4.57, "one-shot HSE06": 5.76, "HSE06": 5.65}, {"member": "5 layers", "note": "It keeps its phase only while its symmetry is held.", "r²SCAN+rVV10": 4.49, "one-shot HSE06": 5.67}, {"member": "8 layers", "note": "It keeps its phase only while its symmetry is held.", "r²SCAN+rVV10": 4.38, "one-shot HSE06": 5.55}], "agreement": {"margin": 0.05, "all methods": {"on_each_member's_sign": {"agree": 5, "disagree": 0}, "on_each_pair's_order": {"agree": 10, "disagree": 0}}, "one-shot HSE06 against r²SCAN+rVV10": {"on_each_member's_sign": {"agree": 5, "disagree": 0}, "on_each_pair's_order": {"agree": 10, "disagree": 0}, "mean_difference": 1.2, "mean_absolute_difference_as_percent_of_the_mean_size": 25.8, "mean_absolute_difference_in_changes_between_members_as_percent_of_their_mean_size": 12.3}, "HSE06 against r²SCAN+rVV10": {"on_each_member's_sign": {"agree": 3, "disagree": 0}, "on_each_pair's_order": {"agree": 3, "disagree": 0}, "mean_difference": 1.1, "mean_absolute_difference_as_percent_of_the_mean_size": 23.1, "mean_absolute_difference_in_changes_between_members_as_percent_of_their_mean_size": 14.6}}}, {"quantity": "the crystal's ionisation energy through the film's faces, as their mean, in eV", "methods_and_checks": ["Single points, in VASP unless another code is named, on r²SCAN+rVV10 structures that the learned potential PET-MAD searched, at 0 K with static nuclei. One-shot HSE06 is HSE06's energy and levels on r²SCAN+rVV10's orbitals, without self-consistency. The crystals' ionisation energies in HSE06, one-shot or self-consistent, against 9 from photoemission on oxides and GaN: 7% off on average (our mark is 10%), and 3 are too large in size; the changes between them are 71% off (mark 50%), and 24 of 27 go the right way. This missed our marks. A search with twice the effort, from another seed, found a lower form, by over 0.02 J/m², in 0 of 40 bare films that keep their phase. The largest gain was 0.00 J/m², or 0% of their mean surface energy. The records give the forms so found, but a film with no such start may have missed as much. One-shot gaps are wider than self-consistent ones by 10% in TiO2, 32% in CeO2, and within 5% of them in our other compounds that had both."], "members": [{"member": "2 layers", "r²SCAN+rVV10": 7.01, "one-shot HSE06": 7.71, "HSE06": 7.67}, {"member": "3 layers", "note": "It keeps its phase only while its symmetry is held.", "r²SCAN+rVV10": 7.14, "one-shot HSE06": 7.84, "HSE06": 7.8}, {"member": "4 layers", "note": "It keeps its phase only while its symmetry is held.", "r²SCAN+rVV10": 7.17, "one-shot HSE06": 7.87, "HSE06": 7.83}, {"member": "5 layers", "note": "It keeps its phase only while its symmetry is held.", "r²SCAN+rVV10": 7.2, "one-shot HSE06": 7.9}, {"member": "8 layers", "note": "It keeps its phase only while its symmetry is held.", "r²SCAN+rVV10": 7.2, "one-shot HSE06": 7.9}], "agreement": {"margin": 0.05, "all methods": {"on_each_member's_sign": {"agree": 5, "disagree": 0}, "on_each_pair's_order": {"agree": 6, "disagree": 0, "too_close_to_tell": 4}}, "one-shot HSE06 against r²SCAN+rVV10": {"on_each_member's_sign": {"agree": 5, "disagree": 0}, "on_each_pair's_order": {"agree": 6, "disagree": 0, "too_close_to_tell": 4}, "mean_difference": 0.7, "mean_absolute_difference_as_percent_of_the_mean_size": 9.8, "mean_absolute_difference_in_changes_between_members_as_percent_of_their_mean_size": 0.0}, "HSE06 against r²SCAN+rVV10": {"on_each_member's_sign": {"agree": 3, "disagree": 0}, "on_each_pair's_order": {"agree": 2, "disagree": 0, "too_close_to_tell": 1}, "mean_difference": 0.66, "mean_absolute_difference_as_percent_of_the_mean_size": 9.3, "mean_absolute_difference_in_changes_between_members_as_percent_of_their_mean_size": 0.0}}}, {"quantity": "the mean surface stress, in N/m", "methods_and_checks": ["Single points, in VASP unless another code is named, on r²SCAN+rVV10 structures that the learned potential PET-MAD searched, at 0 K with static nuclei. One-shot HSE06 is HSE06's energy and levels on r²SCAN+rVV10's orbitals, without self-consistency. It hasn't been checked against measurements. A search with twice the effort, from another seed, found a lower form, by over 0.02 J/m², in 0 of 40 bare films that keep their phase. The largest gain was 0.00 J/m², or 0% of their mean surface energy. The records give the forms so found, but a film with no such start may have missed as much."], "members": [{"member": "2 layers", "r²SCAN+rVV10": 5.74}, {"member": "3 layers", "note": "It keeps its phase only while its symmetry is held.", "r²SCAN+rVV10": 6.17}, {"member": "4 layers", "note": "It keeps its phase only while its symmetry is held.", "r²SCAN+rVV10": 6.19}, {"member": "5 layers", "note": "It keeps its phase only while its symmetry is held.", "r²SCAN+rVV10": 6.2}, {"member": "8 layers", "note": "It keeps its phase only while its symmetry is held.", "r²SCAN+rVV10": 6.42}]}]}